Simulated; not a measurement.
{"formula": "C12H12CoN4O4", "space_group": "C2/c", "property": "effective masses", "method": {"name": "r²SCAN+rVV10 without spin–orbit coupling or phonons, as the bare bands' conductivity masses, averaged over each edge's carriers at 300 K", "program": "The DFT code and BoltzTraP2 26.3.1"}, "notes": ["A carrier's mass is the harmonic mean over directions.", "The distance to the next band is the least at one k-point, among the states within 0.1 eV of the edge.", "The moments are held in their order, which a real crystal may have lost at 300 K. Another order, even of nearly the same energy, can halve or double a heavy mass.", "Values are capped at 50 mₑ. A heavier mass is only rough, and the interpolation's noise can make it far too light.", "Coordinates of k are in the reciprocal axes of the conventional cell.", "The remaining notes are on the crystal's structure and ground state.", "Without a U, the gap in r²SCAN+rVV10 of a compound with moments on an open d shell can be several times too narrow.", "r²SCAN+rVV10 can choose the wrong magnetic order, or give one to a crystal that really has none."], "caution": "Some of these results are doubtful; see the notes after them.", "values": {"electron_mass_mₑ": "over 50", "electron_masses_by_direction_mₑ": {"along c": "over 50", "along b": "over 50", "normal to the bc plane": "over 50"}, "electron_density_of_states_mass_mₑ": 22, "effective_density_of_conduction_states_at_300_K_per_cm3": 2.6e+21, "conduction_bottom_at": "zone-boundary point k = (1, 0, 0)", "distance_to_the_next_conduction_band_of_its_spin_eV": 0.57, "hole_mass_mₑ": "over 50", "hole_masses_by_direction_mₑ": {"at 8° from [10−1]": "over 50", "along b": "over 50", "at 22° from the normal to the ab plane": "over 50"}, "hole_density_of_states_mass_mₑ": 16, "effective_density_of_valence_states_at_300_K_per_cm3": 1.6e+21, "valence_top_at": "Γ", "distance_to_the_next_valence_band_of_its_spin_eV": 0.18}, "structure": {"cell": {"a": 14.034, "b": 10.635, "c": 8.416, "beta": 94.67}, "sites": [["Co", "4e", 0, 0.1676, 0.25], ["C", "8f", 0.0464, 0.0305, 0.5376], ["C", "8f", 0.0554, 0.3509, 0.0114], ["C", "8f", 0.1078, 0.4248, 0.9164], ["C", "8f", 0.1867, 0.3084, 0.1879], ["C", "8f", 0.205, 0.4421, 0.9622], ["C", "8f", 0.2444, 0.3848, 0.0981], ["O", "8f", 0.0765, 0.1251, 0.4656], ["O", "8f", 0.0846, 0.0174, 0.1617], ["N", "8f", 0.0924, 0.2927, 0.1452], ["N", "8f", 0.2249, 0.2508, 0.3208], ["H", "8f", 0.0204, 0.3357, 0.5181], ["H", "8f", 0.0742, 0.469, 0.8104], ["H", "8f", 0.1808, 0.1039, 0.8615], ["H", "8f", 0.1872, 0.1863, 0.3779], ["H", "8f", 0.2042, 0.2427, 0.6512], ["H", "8f", 0.2499, 0.4976, 0.8906]], "relaxed_in": "r²SCAN+rVV10", "starting_structure": "a measured one from the Crystallography Open Database"}, "ground_state": {"method": "r²SCAN+rVV10", "program": "dft", "energy_above_hull_meV_per_atom": 162, "magnetic_order": "antiferromagnetic"}, "notes_on_the_results": {"notes": ["The conduction band comes within 0.02 eV of its bottom at Γ too.", "Electrons, whose edge lies at the zone-boundary point k = (1, 0, 0): 340 mₑ along c, 2400 along b and 13000 normal to the bc plane, with a harmonic mean of 870. Their band comes within 0.02 eV of that edge at Γ, where the gap counts as direct. Their density-of-states mass, with all bands and valleys, is 21.9 mₑ. At the edge's own wavevector, the next band of its spin lies 0.57 eV higher. Among the states within 0.1 eV of the edge, that vertical distance is no smaller.", "Holes, whose edge lies at Γ: 130 mₑ at 8° from [10−1], 240 along b and 310 at 22° from the normal to the ab plane, with a harmonic mean of 200. Their density-of-states mass, with all bands and valleys, is 16.2 mₑ. At the edge's own wavevector, the next band of its spin lies 0.23 eV lower. Among the states within 0.1 eV of the edge, that vertical distance falls to about 0.18 eV.", "HSE06 puts a band edge in another valley, so the masses may differ from these.", "The gap of these bands, 1.69 eV, is well under HSE06's, 3.54, but HSE06 can overstate the gaps of such compounds, so either may be the nearer.", "The remaining notes are on the crystal's structure and ground state.", "Its volume ends 6% smaller than in the measured structure from which it began. The calculation leaves out thermal and zero-point expansion."], "on_the_method": {"known_error": "We have no test on magnets or on bands as narrow as its electrons' and holes', whose masses depend strongly on the functional, and whose real carriers often hop as small polarons."}}, "run_times": {"this_property": ["r²SCAN+rVV10 single point with band energies, 4 runs (66 atoms, 72 k-points, spin-polarised): from 73 s (bands at 27 k-points) to 5.2 min (bands at 320 k-points) on 16 vCPUs (AMD EPYC), summing to 13 min.", "BoltzTraP2, band interpolation and Boltzmann transport (66 atoms, 8 bands, 27 irreducible k-points): 2 s on 4 vCPUs (AMD EPYC).", "Together these used 3.4 vCPU-hours."]}}